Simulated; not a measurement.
{"formula": "La2RuIrIn4", "space_group": "Amm2", "property": "Bader charges", "method": {"name": "r²SCAN, with Bader's analysis of the density", "program": "our DFT code", "known_error": "In our tests on over 100 crystals, our DFT code's and VASP's mean charges of an element differed by 0.01 e in the median, and by about 0.3 e at most, in perchlorates, where our DFT code's match a calculation with all the electrons."}, "notes": ["Sites are numbered by element in the order of the structure's list, and are given only where an element's atoms differ by 0.05 e or more.", "A Bader charge is not an oxidation state: in a salt it's usually smaller, and in an alloy it also counts how the atoms share the space.", "Our own script averages the atoms' charges, and gives any maximum of the density on a bond between two like atoms of a non-metal or metalloid to those atoms.", "Electrons between the atoms, as in an electride, count as an atom's unless the density has a maximum there.", "The values leave out spin–orbit coupling."], "values": {"mean_charges_e": {"La": 1.35, "Ru": -1.08, "Ir": -1.54, "In": -0.02}, "charges_of_unlike_sites_e": {"La1": 1.27, "La2": 1.43}, "mean_basin_volumes_Å3": {"La": 22.9, "Ru": 22.9, "Ir": 25.8, "In": 23.0}}, "structure": {"cell": {"a": 8.182, "b": 4.517, "c": 10.086}, "sites": [["La", "2a", 0, 0, 0], ["La", "2b", 0.5, 0, 0.114], ["Ru", "2a", 0, 0, 0.244], ["Ir", "2b", 0.5, 0, 0.8434], ["In", "4c", 0.2012, 0, 0.7039], ["In", "4c", 0.2969, 0, 0.3996]], "relaxed_in": "r²SCAN", "starting_structure": "a calculated one from the Open Quantum Materials Database"}, "ground_state": {"method": "r²SCAN", "program": "our DFT code", "energy_above_hull_meV_per_atom": 0, "magnetic_order": "none"}, "run_times": {"this_property": ["Our DFT code, r²SCAN single point with Bader charges (8 atoms, 480 k-points): 56 s on 4 vCPUs (AMD EPYC)."]}}